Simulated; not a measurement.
{"formula": "Ca6Cu2Si7", "space_group": "C2/m", "property": "electric field gradients and quadrupole couplings", "method": {"name": "r²SCAN", "program": "dft", "known_error": "In our tests on 74 crystals, 83 quadrupole couplings of various elements lay typically 10% from the measured ones, and within 25% four times in five, though small ones can be far off."}, "notes": ["The gradients are for atoms at rest. Vzz is the tensor's principal value of largest size. A coupling is the size of eQVzz/h, for the isotope's tabulated quadrupole moment Q (Stone, IAEA, INDC(NDS)-0833, 2021). A site's number counts its element's sites in the structure's order."], "caution": "Some of these results are doubtful; see the notes after them.", "structure": {"cell": {"a": 13.048, "b": 4.265, "c": 11.291, "beta": 91.58}, "sites": [["Ca", "4i", 0.1939, 0, 0.796], ["Ca", "4i", 0.3608, 0, 0.492], ["Ca", "4i", 0.4698, 0, 0.7971], ["Cu", "4i", 0.1658, 0, 0.1005], ["Si", "2a", 0, 0, 0], ["Si", "4i", 0, 0, 0.6071], ["Si", "4i", 0.1703, 0, 0.3201], ["Si", "4i", 0.3425, 0, 0.0167]], "relaxed_in": "r²SCAN", "starting_structure": "a guess, made by putting other elements into another crystal's structure, and relaxing or resizing it with learned potentials"}, "values": {"sites": {"Ca1": {"Vzz_1e21_V_per_m2": -0.37, "asymmetry": 0.37, "isotope": "43Ca", "quadrupole_coupling_size_MHz": 0.361, "highest_NQR_line_MHz": 0.076}, "Ca2": {"Vzz_1e21_V_per_m2": 0.72, "asymmetry": 0.21, "isotope": "43Ca", "quadrupole_coupling_size_MHz": 0.71, "highest_NQR_line_MHz": 0.151}, "Ca3": {"Vzz_1e21_V_per_m2": 0.81, "asymmetry": 0.77, "isotope": "43Ca", "quadrupole_coupling_size_MHz": 0.797, "highest_NQR_line_MHz": 0.16}, "Cu": {"Vzz_1e21_V_per_m2": -2.96, "asymmetry": 0.24, "Vzz_axis": "towards a neighbouring Si", "isotope": "63Cu", "quadrupole_coupling_size_MHz": 15.8, "highest_NQR_line_MHz": 7.96}, "Si1": {"Vzz_1e21_V_per_m2": -7.17, "asymmetry": 0.21}, "Si2": {"Vzz_1e21_V_per_m2": 2.03, "asymmetry": 0.53}, "Si3": {"Vzz_1e21_V_per_m2": 2.32, "asymmetry": 0.88}, "Si4": {"Vzz_1e21_V_per_m2": -6.17, "asymmetry": 0.14}}}, "ground_state": {"method": "r²SCAN", "program": "dft", "energy_above_hull_meV_per_atom": 99, "magnetic_order": "none"}, "notes_on_the_results": {"notes": ["By Löwdin's projections, Cu's d orbitals hold 9.67 electrons, and dxy + dx²−y² − (dxz + dyz)/2 − dz² is −0.04, with z along the axis of Vzz. These counts move charge from anions to cations, so they compare only between sites with like neighbours, and to about 0.03 electron. A positive imbalance makes Vzz more positive, but uneven p orbitals, which aren't counted, often outweigh it.", "At Ca1, Ca2, Ca3, Si1, Si2, Si3 and Si4, a coarser mesh of k-points may change the gradient by up to a quarter, or by 0.04 × 10²¹ V/m² where it is small.", "Where the asymmetry is near 1, Vzz's sign and axis say little."]}, "run_times": {"this_property": ["r²SCAN single point with electric field gradients, 2 runs (15 atoms): 12 s (288 k-points) and 27 s (600 k-points) on 16 vCPUs.", "r²SCAN single point (15 atoms, 288 k-points): 23 s on 16 vCPUs (AMD EPYC).", "Together these used 17 vCPU-minutes."]}}